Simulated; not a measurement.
{"formula": "Ge4SeS3", "space_group": "P-1", "property": "point defect", "of": {"defect": "Se on Ge's site", "site": ["Ge", "2i", 0.2426, 0.8628, 0.3712]}, "method": {"name": "r²SCAN+rVV10 supercell at one k-point, searched from several starting structures in PBEsol, corrected for its size, and set against HSE06's band edges, with the energies of the states that are stable or nearly so from a larger supercell of 144 atoms", "program": "VASP 6.6.1, with our DFT code for the band edges and the permittivity, and pydefect 0.10.1 for the correction", "known_error": "This sort of defect wasn't checked systematically, but donors' levels deeper than 0.1 eV were 0.4 eV from measured ones on average, and anion vacancies' 0.6 eV; formation energies were 0.5 eV off for Schottky and Frenkel pairs, nearly all in halides, and a like calculation of neutral oxygen vacancies was 0.8 eV off; those tests had no larger supercell."}, "notes": ["The remaining notes are on the crystal's structure and ground state.", "The gap in r²SCAN+rVV10 is typically 20 to 30% too narrow, by our tests."], "caution": "Some of these results are doubtful; see the notes after them.", "values": {"host_band_gap_eV": 1.63, "stable_charges": [0, -2], "further_charges_may_be_stable": true, "transition_levels": [{"charges": "0/-2", "above_valence_band_eV": 0.78, "below_conduction_band_eV": 0.85}], "formation_energy_with_fermi_level_at_valence_band_top_eV": {"+2": 2.08, "+1": 2.17, "0": 2.05, "-2": 3.61}, "formation_energy_with_fermi_level_in_mid_gap_eV": 1.98, "growth_for_these_energies": {"favours_the_defect": "most", "chemical_potentials_from_elements_at_0_K_eV": {"Se": -0.48, "Ge": 0.0}, "in_equilibrium_with": ["the phases into which the crystal would decompose, in its place", "solid GeS₂ from the Materials Project", "solid GeSe from Alexandria"]}}, "structure": {"cell": {"a": 5.772, "b": 5.772, "c": 11.264, "alpha": 101.97, "beta": 101.65, "gamma": 101.43}, "sites": [["Ge", "2i", 0.114, 0.2517, 0.117], ["Ge", "2i", 0.2436, 0.624, 0.6295], ["Ge", "2i", 0.2426, 0.8628, 0.3712], ["Ge", "2i", 0.3783, 0.2492, 0.8776], ["Se", "2i", 0.2989, 0.2984, 0.3498], ["S", "2i", 0.194, 0.2135, 0.6569], ["S", "2i", 0.2077, 0.6945, 0.1495], ["S", "2i", 0.2967, 0.8087, 0.8512]], "relaxed_in": "r²SCAN+rVV10", "starting_structure": "an ordered model of a disordered alloy, made by putting other elements into a structure from the Materials Project or the Crystallography Open Database and relaxing it with the learned potential PET-OMat"}, "ground_state": {"method": "r²SCAN+rVV10", "program": "our DFT code", "energy_above_hull_meV_per_atom": 27, "magnetic_order": "none"}, "notes_on_the_results": {"notes": ["Charges from +2 to −2 were calculated, in a supercell of 64 atoms whose images lie 11.5 Å apart. There, at one mean-value k-point, away from Γ, VASP relaxed 60 defect structures with PBEsol, and then, with r²SCAN+rVV10, the best at each charge that the defect held. A relaxation stops, often at its first step in the second functional, once it is predicted to gain under 4 meV more in the first or 8 meV in the second, and that gain is counted. One that runs out of steps may have up to 50 meV left. The size correction (after Kumagai and Oba) uses a static permittivity of 17 to 21 by axis. Each of three sites of Ge had its own search through the charges. The numbers here are for the site Ge3, on which the defect costs least in r²SCAN+rVV10, to within 0.05 eV, at a charge of 0. Of the four sites that Ge has, only three were calculated.", "Aligned by the mean electrostatic potential, HSE06's valence-band top lies 0.18 eV below r²SCAN+rVV10's, and its conduction-band bottom 0.22 eV above r²SCAN+rVV10's, whose gap is 1.24 eV with the supercell's settings. Unless it is said below, a deep level stays put while those edges move, so its depth changes by that edge's shift.", "With r²SCAN+rVV10, VASP also relaxed the states that are stable or nearly so in a larger supercell, of 144 atoms whose images lie 15.3 Å apart, and corrected them likewise. That changed their energies by 0.00 eV at +2, −0.04 eV at +1, −0.08 eV at 0, −0.07 eV at −1, −0.03 eV at −1 with the hole trapped and −0.14 eV at −2. The results include those changes, while the structures, the relaxation that follows a capture and any other state's energy are the first cell's. Counting from the valence-band top, the first cell alone gave (+2/0) at 0.02 eV; (0/−2) at 0.81 eV. A still larger cell might move the formation energy by up to as much again, either way.", "The level (0/−2) takes more than one electron at once, but there the charge −1 lies 0.10 eV higher with its hole self-trapped (and its self-interaction taken out), so near that a negative U isn't shown. No positive state was found to be stable in the gap (though the crossing (+2/0) lies only 0.01 eV inside the valence band).", "At a charge of 0, it has 1 S at 2.23 Å and 1 Se at 2.38 Å, where Ge had 2 S at 2.42 Å and 1 Se at 2.54 Å, and lies 0.5 Å off the site. At a charge of −2, it has 1 Se at 2.39 Å and 2 Ge at 2.63 to 2.77 Å, where Ge had 2 S at 2.42 Å and 1 Se at 2.54 Å, and lies 1.2 Å off the site.", "At a charge of +2 it or the atoms near it can rearrange, but the best such structure that was found misses being stable by 0.03 eV where it comes nearest: it has 2 S at 2.20 to 2.31 Å and 1 Se at 2.44 Å, where Ge had 2 S at 2.42 Å and 1 Se at 2.54 Å, and lies 0.4 Å off the site.", "These energies put the crystal 27 meV per atom above its competing phases of other formulas, which is within the functional's error, so it is taken as level with them, which narrows the chemical potentials' range or fixes them.", "The following capture's numbers are only for information, and aren't settled, since one of its two states is never stable. At a charge of −1 the defect can capture an electron from the conduction-band bottom, which frees 0.95 eV. The atoms then move, by 5.0 amu^½ Å in mass-weighted distance, and give 0.31 eV to phonons, so the emission peaks at 0.64 eV. Of that relaxation, 0.10 eV is the correction for the cell's size, mostly for the ions' polarisation beyond it. The motion and its forces are only those within the cell. By the forces that set off that motion, the phonons' mean energy is 25 meV, and so the Huang–Rhys factor is 13. That makes the band 0.21 eV wide at half its height in the cold, and 0.31 eV at 300 K. The two states' parabolas cross 0.33 eV up, which is the classical barrier to capture without light. Any error in HSE06's gap passes into these energies. This capture is at the level (−1/−2), 0.68 eV above the valence-band top and 0.95 eV below the conduction-band bottom. That isn't among the levels above, since the state at a charge of −1 misses being stable by 0.10 eV where it comes nearest. In that state the hole traps itself. 30% of its orbital is on one Se, with 18% on one Ge and 15% in all on two S, up to 5.0 Å away. The Se's 2 bonds to Ge, of 2.63 to 2.77 Å, lengthen by between 0.03 and 0.22 Å. The Se moves 0.30 Å relative to those neighbours. Another bond of 2.61 Å, between one Ge and one S, shortens by 0.16 Å.", "The levels on the other sites are only for information, and are from r²SCAN+rVV10's energies in the first supercell, counted from HSE06's valence-band top. On Ge1 it costs 0.04 eV less in mid-gap, and has (0/−2) at 0.80 eV. On Ge4 it costs 0.07 eV less in mid-gap, and has (0/−2) at 0.74 eV.", "The charge +1 would be stable if its energy weren't taken to move with the valence-band top from r²SCAN to HSE06. In our runs HSE06 gave about two thirds of such defects a positive charge, so any level near that band may be wrong, and +1 may be stable.", "With the Fermi level at the valence-band top, the formation energy is 2.92 eV at a charge of −1. By these runs that charge is never stable.", "At a charge of +1, where it isn't stable, the last carriers may be the band's own, which only so small a cell holds near the defect. Only the nearest neighbours are listed, so longer bonds may be left out. An element's sites are numbered in the order in which the structure lists them."]}, "run_times": {"this_property": ["Our DFT code, r²SCAN single point, 2 runs (16 atoms): 17 s (32 k-points) and 72 s (120 k-points) on 4 vCPUs (Intel Xeon).", "Our DFT code, r²SCAN single point with band energies (16 atoms, 32 k-points, bands at 139 k-points): 3 s on one H100 GPU.", "Our DFT code, r²SCAN single point with band energies, 3 runs (16 atoms): from 23 s (32 k-points, bands at 15 k-points) to 30 s (64 k-points, bands at 4 k-points) on 4 vCPUs (Intel Xeon), summing to 81 s.", "Our DFT code, HSE06 single point with band energies (16 atoms, 60 k-points, bands at 6 k-points): 4.5 min on 32 vCPUs (AMD EPYC).", "Our DFT code, r²SCAN DFPT Γ-point phonons, permittivity and Born charges with their ground state (16 atoms, 84 k-points, further k-points of its own for the field's response): 2.9 min on 16 vCPUs (AMD EPYC).", "pydefect, finite-size charge corrections, 70 runs: 2 to 5 s each on 4 vCPUs, summing to 2.8 min.", "Its runs, timed or not, include those on the perfect crystal, and any on an element, but not those behind its hull of competing phases."]}}